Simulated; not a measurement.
{"formula": "SrSn2S3", "space_group": "P2_1/c", "property": "orbital make-up of the electronic states", "method": {"name": "r²SCAN+rVV10, with Löwdin's projections of the states", "program": "our DFT code", "known_error": "In our tests on 61 crystals, our DFT code and VASP agreed within 0.05 eV on a centre and 1 point on a share nine times in ten, but another choice of orbitals often changes a share by 10 to 60% of itself, and typically moves a centre by 0.1 eV, or by 0.3 for an early metal's d and 0.7 for a metal's p."}, "notes": ["Our DFT code projects the states on free atoms' orbitals, made orthogonal by Löwdin's method, and our own script averages over energy, so counts and shares are approximate.", "A shell's centre is the mean energy of the middle 80% of its filled states, over all its element's atoms, and its marks are the means around their 10% and 90% points. Its count includes its share of the bonds, so a formally empty shell has one too.", "Energies are from the valence-band top, and states are counted down to −17 eV. A shell may have gaps between its marks, so its centre is a mean and needn't be a level. Weight in a distant band can pull a mark far out, and the centre too.", "The shares of the highest filled and the lowest empty state are means over any states that are degenerate with them. Those within 0.3 eV can differ, since a flatter band nearby can outweigh that state.", "The rest of the states lies in shells that aren't named, such as most elements' outer s, or in no orbital, as between the atoms. Most metals' empty p shells aren't projected on, so their neighbours' counts and shares take in part of that weight.", "The empty d shell of Sr is projected on for the shares, and not for the counts.", "The d shell of Sr is wide enough to take in part of the neighbours' states, so its weight in the filled states can be too high.", "These states are calculated without spin–orbit coupling, which would split Sn 5p.", "The remaining notes are on the crystal's structure and ground state.", "The gap in r²SCAN+rVV10 is typically 20 to 30% too narrow, by our tests."], "structure": {"cell": {"a": 6.055, "b": 12.455, "c": 8.279, "beta": 84.02}, "sites": [["Sr", "4e", 0.2567, 0.0856, 0.3815], ["Sn", "4e", 0.2504, 0.7624, 0.8907], ["Sn", "4e", 0.2566, 0.084, 0.8879], ["S", "4e", 0.2436, 0.5757, 0.1576], ["S", "4e", 0.3255, 0.2417, 0.6437], ["S", "4e", 0.3164, 0.5867, 0.6318]], "relaxed_in": "r²SCAN+rVV10", "starting_structure": "a calculated one from the Alexandria database"}, "values": {"filled_shells": {"Sn 5s": {"electrons_per_atom": 1.8, "centre_eV": -5.69, "lower_mark_eV": -9.4, "upper_mark_eV": -0.9}, "Sn 5p": {"electrons_per_atom": 1.8, "centre_eV": null, "lower_mark_eV": null, "upper_mark_eV": -1.2}, "S 3p": {"electrons_per_atom": 4.9, "centre_eV": -3.0, "lower_mark_eV": -5.6, "upper_mark_eV": -1.3}}, "shares_within_0.3_eV_of_the_valence_band_top_percent": {"S 3p": 45, "Sn 5s": 32, "Sn 5p": 18, "Sr 4d": 3, "the rest": 3}, "shares_within_0.3_eV_of_the_conduction_band_bottom_percent": {"Sn 5p": 60, "S 3p": 11, "Sn 5s": 10, "Sr 4d": 7, "the rest": 13}, "shares_of_the_highest_filled_state_percent": {"S 3p": 41, "Sn 5s": 39, "Sn 5p": 14, "Sr 4d": 4, "the rest": 2}, "shares_of_the_lowest_empty_state_percent": {"Sn 5p": 56, "Sn 5s": 13, "Sr 4d": 10, "S 3p": 10, "the rest": 10}}, "ground_state": {"method": "r²SCAN+rVV10", "program": "our DFT code", "energy_above_hull_meV_per_atom": 52, "magnetic_order": "none"}, "notes_on_the_results": {"notes": ["Part of Sn 5p lies far down, among the s bands, which pull its lower mark down to −12.7 eV, and can pull its centre too, which comes out at −4.39 eV, so neither is given as a value."]}, "run_times": {"this_property": ["Our DFT code, r²SCAN+rVV10 single point with density of states, 2 runs (24 atoms, 36 k-points, 315-point k-mesh for the density of states): 69 to 88 s each on 16 vCPUs (AMD EPYC).", "Of these, the runs added for the analysis of the shells (methods run: r²SCAN+rVV10) used 18 vCPU-minutes.", "Of these, the runs added for the analysis of the band edges (methods run: r²SCAN+rVV10) used 23 vCPU-minutes.", "A calculation may also rest on runs that weren't added for it."]}}